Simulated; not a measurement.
{"conductor": "TaC (rock salt)", "space_group": "Fm-3m (225)", "shape": "a free-standing wire along [110]", "atoms_in_the_bare_cut's_repeat": "Ta18C18", "nominal_diameter_nm_at_r²SCAN's_lattice": 1.27, "series": ["The wires of TaC (rock salt) along [110]", "Conductors' bare wires of about 1.25 nm in diameter"], "about": "The ballistic conductance counts the channels that are open along the current, with the atoms at rest. It's the most that this perfect periodic structure could pass, with ideal contacts, and isn't a resistivity: a real line conducts far less once it's longer than a mean free path, and roughness can scatter its surface's states most.", "method": "Plane-wave PAW DFT in VASP, in r²SCAN, PBEsol, RPBE and PBEsol+SOC, at 450 eV, with the datasets C and Ta_pv, about 11 Å of vacuum and no dipole correction. The structure is r²SCAN's, and in PBEsol and RPBE it's scaled evenly to that method's own bulk volume, without being relaxed again. PBEsol+SOC adds spin–orbit coupling to PBEsol's converged potential, without further self-consistency. The self-consistent run, which gives the work function, has a Gaussian smearing of 0.06 eV, and k-points that span 60 Å or more. In its fixed potential we took the bands and their slopes at 60 k-points in r²SCAN, on a mesh that is 3 times as fine near the Fermi level. Our own script then continued each level linearly across its cell of that mesh, found the chemical potential at 300 K, and averaged the number of open channels over the electrons' energies. The bulk's values are calculated likewise, along the same direction. The nominal diameter and cross-section are those of a cylinder that holds the conductor's atoms at the bulk's mean volume for an atom. The excess energy is at 0 K, over as much of the bulk crystal as its atoms make. 1 fΩ m² is 10⁻¹⁵ Ω m², and one quantum is 77.5 µS.", "structure_found_by": "Of the round cuts of about this diameter through the crystal, we took the one that breaks the fewest bonds for its girth and keeps near the formula, by a count of bonds and not by DFT. It keeps r²SCAN's bulk lattice along its axis, in the shortest repeat. PBEsol relaxed all its atoms, both as cut and from a shaken start with no symmetry. The shaken one ended no lower, to within 10 meV, so r²SCAN then relaxed the other. Longer repeats and other packings weren't searched, so it needn't be the lowest form, and a real wire might reconstruct or break up. r²SCAN's relaxation has 0.1 eV of smearing, and k-points that span 80 Å or more. With those it also tried a start with parallel moments and one with mixed signs. The cell is 0.027 eV lower with moments, so it was relaxed again with them, and the other methods start from those. Each method's final run also started from larger moments, whose state is taken, with no further relaxation, if it's over 3 meV lower. Another magnetic order may be lower still.", "tests": "Our sums gave free electrons' exact conductance within 1% in one, two and three dimensions, but they can miscount at a node or a small gap, usually upwards, unless the mesh there is very fine. Several metals' bulk conductances are within about 1% of those that a second code, our DFT code, gave by another method, and CoSi's and CuAl2's within 3%. A finer mesh moved most tested bulks' by at most about 1%. In six wires, of Cu, Ru, Mo, NiAl, CoSi and NbAs, a cutoff of 600 eV, 5 Å more vacuum or denser k-points in the self-consistent run moved r²SCAN's conductance by at most 1.3%, its excess energy by 0.2% and its work function by 0.09 eV (2%). Two other settings matter more. ", "lab_check": "The conductance hasn't been checked against measurements. The work functions missed our check, on 24 clean faces of ten elements, in films of 1.5 nm or more, against Derry, Kern and Worth's recommended values (as arXiv:1902.07811 quotes them). On average r²SCAN's were 0.28 eV (5.9%) off, PBEsol's 0.20 eV (4.2%) and RPBE's 0.41 eV (8.7%), mostly too low, where our mark was 5%. Their changes between faces were 38 to 43% off, against a mark of 35%, though about 89% had the right sign.", "doubts": ["Some of these results are doubtful; see the notes after them."], "results": {"r²SCAN": {"ballistic_conductance_along": {"[110]": {"in_quanta_of_2e2_over_h": 6.02, "per_area_of_the_cross_section_per_fOhm_m2": 0.367, "the_bulk's_per_fOhm_m2": 1.07, "over_the_bulk's": 0.342, "quanta_with_the_chemical_potential_shifted_by_eV": {"-0.2": 6.43, "-0.1": 5.98, "+0.1": 5.89, "+0.2": 4.64}, "percent_in_the_up_spin": 57, "conductivity_over_the_bulk's_if_all_states_had_one_lifetime": 0.147}}, "density_of_states_at_the_chemical_potential_per_eV_and_atom_of_the_conductor": 0.281, "the_bulk's_density_of_states": 0.3, "work_function_eV": 4.68, "excess_energy_eV_per_atom": 0.706, "excess_energy_per_nominal_surface_J_m2": 3.23, "moments_in_the_atoms'_spheres_muB": {"least": -0.2, "most": 0.17, "sum": 0.1}}, "PBEsol": {"lengths_scaled_by": 0.9945, "ballistic_conductance_along": {"[110]": {"in_quanta_of_2e2_over_h": 9.52, "per_area_of_the_cross_section_per_fOhm_m2": 0.587, "the_bulk's_per_fOhm_m2": 1.08, "over_the_bulk's": 0.543, "quanta_with_the_chemical_potential_shifted_by_eV": {"-0.2": 8.49, "-0.1": 8.66, "+0.1": 5.84, "+0.2": 6.63}, "conductivity_over_the_bulk's_if_all_states_had_one_lifetime": 0.211}}, "density_of_states_at_the_chemical_potential_per_eV_and_atom_of_the_conductor": 0.417, "the_bulk's_density_of_states": 0.309, "work_function_eV": 4.67, "excess_energy_eV_per_atom": 0.756, "excess_energy_per_nominal_surface_J_m2": 3.49, "moments_in_the_atoms'_spheres_muB": "none"}, "RPBE": {"lengths_scaled_by": 1.0068, "ballistic_conductance_along": {"[110]": {"in_quanta_of_2e2_over_h": 8.97, "per_area_of_the_cross_section_per_fOhm_m2": 0.54, "the_bulk's_per_fOhm_m2": 1.06, "over_the_bulk's": 0.51, "quanta_with_the_chemical_potential_shifted_by_eV": {"-0.2": 7.8, "-0.1": 8.49, "+0.1": 5.85, "+0.2": 6.68}, "conductivity_over_the_bulk's_if_all_states_had_one_lifetime": 0.202}}, "density_of_states_at_the_chemical_potential_per_eV_and_atom_of_the_conductor": 0.406, "the_bulk's_density_of_states": 0.321, "work_function_eV": 4.46, "excess_energy_eV_per_atom": 0.629, "excess_energy_per_nominal_surface_J_m2": 2.84, "moments_in_the_atoms'_spheres_muB": "none", "another_state_of_the_spins": {"from": "larger starting moments", "the_cell's_energy_over_the_state_above_eV": 0.002, "moments_muB": {"least": -0.02, "most": 0.14, "sum": 0.21}}}, "PBEsol+SOC": {"lengths_scaled_by": 0.9945, "ballistic_conductance_along": {"[110]": {"in_quanta_of_2e2_over_h": 7.08, "per_area_of_the_cross_section_per_fOhm_m2": 0.437, "the_bulk's_per_fOhm_m2": 1.08, "over_the_bulk's": 0.404, "quanta_with_the_chemical_potential_shifted_by_eV": {"-0.2": 7.57, "-0.1": 7.62, "+0.1": 6.1, "+0.2": 6.23}, "conductivity_over_the_bulk's_if_all_states_had_one_lifetime": 0.147}}, "density_of_states_at_the_chemical_potential_per_eV_and_atom_of_the_conductor": 0.375, "the_bulk's_density_of_states": 0.312}}, "agreement_on_the_conductance_per_area": {"[110]": {"range_across_methods_as_percent_of_their_mean": 46, "it_is": "below the bulk's in every method"}}, "inside_the_wire": {"about": "In r²SCAN. The shares of the conductance along [110] weigh each state by its projections on the atoms' spheres, which favour d orbitals.", "a_bond_joins_atoms_of_the_ideal_cut_within_A": 2.68, "percent_of_the_bulk's_bonds_lost": 17, "mean_change_in_a_bond's_length_percent": -1.5, "widest_distance_across_between_nuclei_A": 11.6, "percent_of_atoms_that_lost_a_bond": 50, "percent_of_the_conductance_on_those": 60}, "structure_in_r²SCAN": {"repeat_A": [[3.1587, 0.0, 0.0]], "currents'_directions": {"[110]": [1.0, 0.0, 0.0]}, "atoms_A": [["Ta", 0.0, 6.138, 9.331], ["C", 1.579, 5.242, 10.599], ["C", 1.579, 7.059, 8.03], ["C", 0.0, 4.35, 7.989], ["C", 0.0, 8.0, 10.57], ["Ta", 1.579, 7.017, 11.797], ["Ta", 1.579, 3.521, 9.326], ["Ta", 1.579, 8.885, 9.222], ["Ta", 0.0, 4.355, 11.854], ["Ta", 1.579, 5.326, 6.706], ["Ta", 0.0, 7.987, 6.718], ["C", 0.0, 2.512, 10.531], ["C", 0.0, 6.216, 13.15], ["C", 0.0, 9.817, 7.953], ["C", 0.0, 6.212, 5.404], ["Ta", 0.0, 9.678, 11.784], ["Ta", 0.0, 2.647, 6.812], ["C", 1.579, 3.455, 13.127], ["C", 1.579, 9.017, 13.052], ["C", 1.579, 1.671, 7.858], ["C", 1.579, 3.448, 5.307], ["C", 1.579, 10.83, 10.527], ["Ta", 1.579, 5.269, 14.736], ["Ta", 1.58, 1.332, 11.952], ["C", 1.579, 8.877, 5.459], ["Ta", 0.0, 7.912, 14.347], ["Ta", 0.0, 0.818, 9.331], ["Ta", 1.579, 10.505, 6.726], ["Ta", 1.579, 7.139, 4.347], ["Ta", 0.0, 11.439, 9.294], ["Ta", 0.0, 4.406, 4.321], ["Ta", 0.0, 2.671, 14.234], ["C", 1.579, -0.019, 10.341], ["C", 1.579, 7.238, 15.473], ["C", 0.0, 0.888, 13.197], ["C", 0.0, 4.243, 15.57]], "their_moments_muB": [0.02, 0.0, 0.0, 0.0, 0.0, 0.02, 0.02, 0.02, 0.0, 0.02, -0.01, 0.0, 0.0, 0.01, 0.01, 0.0, 0.0, 0.0, 0.01, 0.01, -0.01, -0.01, 0.0, 0.0, 0.02, 0.0, 0.0, -0.2, -0.2, 0.17, 0.17, 0.0, 0.01, 0.01, 0.0, 0.0]}, "notes_on_the_results": {"doubts": ["It has moments in r²SCAN, unlike the bulk in these runs. r²SCAN tends to overestimate a metal's moments, so they may be too large or spurious.", "The methods differ by over half on the largest moment, which is part of their spread.", "Its moments gain only 27 meV, on few k-points, and weren't checked on denser ones, which removed some such gains in other wires.", "In RPBE two starts ended in different states of the spins. "]}, "run_times": ["r²SCAN relaxation of a bulk crystal, in VASP, 2 runs (2 atoms): 13 to 32 s each on 16 vCPUs (AMD EPYC, Intel Xeon).", "r²SCAN bands of a bulk crystal, in VASP (2 atoms): 261 s on 16 vCPUs (Intel Xeon).", "PBEsol relaxation of a bulk crystal, in VASP, 2 runs (2 atoms): 7 to 17 s each on 16 vCPUs (AMD EPYC, Intel Xeon).", "PBEsol bands of a bulk crystal, in VASP (2 atoms): 81 s on 16 vCPUs (Intel Xeon).", "RPBE relaxation of a bulk crystal, in VASP, 2 runs (2 atoms): 14 to 15 s each on 16 vCPUs (AMD EPYC, Intel Xeon).", "RPBE bands of a bulk crystal, in VASP (2 atoms): 110 s on 16 vCPUs (Intel Xeon).", "PBEsol bands with spin–orbit coupling of a bulk crystal, in VASP (2 atoms): 362 s on 16 vCPUs (Intel Xeon).", "PBEsol relaxation of a wire, in VASP, 2 runs (36 atoms): 883 to 1,556 s each on 32 vCPUs (AMD EPYC, Intel Xeon).", "r²SCAN relaxation of a wire, in VASP, 2 runs (36 atoms): 1,980 to 2,738 s each on 32 vCPUs (AMD EPYC).", "r²SCAN single point of a wire, in VASP, 3 runs (36 atoms): 697 to 2,336 s each on 32 vCPUs (AMD EPYC).", "r²SCAN bands of a wire, in VASP (36 atoms): 7,235 s on 32 vCPUs (AMD EPYC).", "r²SCAN single point of a bulk crystal, in VASP (2 atoms): 60 s on 16 vCPUs (AMD EPYC).", "PBEsol bands of a wire, in VASP (36 atoms): 3,355 s on 32 vCPUs (AMD EPYC).", "PBEsol single point of a wire, in VASP (36 atoms): 895 s on 32 vCPUs (Intel Xeon).", "PBEsol single point of a bulk crystal, in VASP (2 atoms): 29 s on 16 vCPUs (AMD EPYC).", "RPBE bands of a wire, in VASP (36 atoms): 2,510 s on 32 vCPUs (Intel Xeon).", "RPBE single point of a wire, in VASP (36 atoms): 760 s on 32 vCPUs (AMD EPYC).", "RPBE single point of a bulk crystal, in VASP (2 atoms): 25 s on 16 vCPUs (Intel Xeon).", "PBEsol bands with spin–orbit coupling of a wire, in VASP (36 atoms): 8,707 s on 32 vCPUs (AMD EPYC)."]}